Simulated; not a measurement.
{"formula": "Rb3Lu(PO4)2", "space_group": "P-3m1", "property": "band gap under pressure", "method": {"name": "r²SCAN, from cells of slightly less and more volume with the shape and atoms relaxed, at 0 K", "program": "dft", "known_error": "In our tests of r²SCAN on nine mostly stiff crystals without moments, the gap's dE/d ln V was on average 1.0 eV from the measured one and its dE/dP 7 meV per GPa, though a soft crystal's error per GPa can be many times that."}, "notes": ["The remaining notes are on the crystal's structure and ground state.", "The gap in r²SCAN is typically 20 to 30% too narrow, by our tests."], "caution": "Some of these results are doubtful; see the notes after them.", "values": {"gap_slope_with_pressure_meV_per_GPa": 109, "gap_slope_with_log_volume_eV": -6.13, "least_direct_gap_slope_with_log_volume_eV": -6.77, "hydrostatic_bulk_modulus_GPa": 56.4}, "structure": {"cell": {"a": 5.644, "c": 8.08}, "sites": [["Rb", "1a", 0, 0, 0], ["Rb", "2d", "1/3", "2/3", 0.2467], ["Lu", "1b", 0, 0, 0.5], ["P", "2d", "1/3", "2/3", 0.7221], ["O", "2d", "1/3", "2/3", 0.9097], ["O", "6i", 0.1841, 0.8159, 0.6563]], "relaxed_in": "r²SCAN", "starting_structure": "a calculated one from the Materials Project"}, "ground_state": {"method": "r²SCAN", "program": "dft", "energy_above_hull_meV_per_atom": 0, "band_gap_eV": 5.55, "magnetic_order": "none"}, "notes_on_the_results": {"notes": ["With 2% less and more volume (steps of 0.02 in ln V), and the shape and atoms relaxed, the pressure changes by +1.16 and −1.09 GPa, which is a bulk modulus of 56.4 GPa. Each 1% of volume changes a by 0.12% and c by 0.76%.", "The r²SCAN gap changes by +123 meV when squeezed and by −122 meV when stretched, so dE/d ln V is −6.13 eV and dE/dP is 108.8 meV per GPa.", "The least direct gap changes by +135 meV when squeezed and by −136 meV when stretched, so its dE/d ln V is −6.77 eV and its dE/dP is 120.1 meV per GPa.", "Its elastic constants didn't settle whether the structure is mechanically stable, and these results are for it with its symmetry kept."]}, "run_times": {"this_property": ["r²SCAN relaxation in a fixed cell, 5 runs (14 atoms, 240 k-points): from 7 s (1 step) to 17 s (6 steps) on 16 vCPUs (AMD EPYC), summing to 66 s.", "r²SCAN single point with band energies, 3 runs (14 atoms, 48 k-points, bands at 37 k-points): 9 to 11 s each on 4 vCPUs (AMD EPYC), summing to 31 s.", "Together these used 20 vCPU-minutes."]}}